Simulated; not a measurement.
{"step": "cyclo[CCCH2CHCHCCHCH]* → cyclo[CCCHCHCCHCHCH]* + H*", "face": "Rh(111)", "about": "Part of a network of reactions for the thermal atomic layer deposition of Rh on itself. The slab was cut from the crystal at rev-vdW-DF2's lattice (a = 3.811 Å), and is 6.6 Å thick, with its lowest 50% of atoms held. In rev-vdW-DF2's tests of this slab with Cl, CO and an adatom, a finer k-mesh than the energies' moved an energy of adsorption by up to 0.01 eV (0.6%), a wider cell (where the site was the same) by 0.04 eV (2.1%), and more held layers by 0.06 eV (3.0%), where the percentages are of those energies' mean size. The clean slab has no moment in rev-vdW-DF2, but r²SCAN+rVV10 has a magnetic state that is 3 meV an atom lower, which isn't used.", "method": "Plane-wave PAW DFT in our DFT code. rev-vdW-DF2 made the structures and vibrations, from starts that learned potentials proposed, and r²SCAN+rVV10, optB88-vdW and RPBE are single points on those structures. optB88-vdW is close kin to rev-vdW-DF2, so their agreement shows little, and RPBE has no dispersion, so it binds large fragments too weakly. A star marks what is adsorbed. Each fragment is alone in its cell on a clean face, where a film that grows is crowded and rough. Energies are electronic, with no zero-point energy unless they say so. The slab is Rh64, with its lowest 32 atoms held, in a cell of 1.01 nm² by 22.5 Å, with a dipole correction. Its k-mesh is 2×2 shifted for structures and 3×3 shifted for energies, which are extrapolated from a Gaussian smearing of 0.2 eV. Each energy had a search for lower electronic states. rev-vdW-DF2's also tested for a magnet, and the other methods have spin only where it found one. Wavenumbers are with the slab held still, so by the reduced mass the stretch of a bond to one of its atoms is too low, by up to about half where that atom is much the lighter. Reactants and products are each at their lowest found, and apart, from runs that aren't among those timed here. Atoms count as bonded within 1.22 times the sum of their covalent radii plus 0.1 Å, and hollows of different stacking aren't told apart.", "search": "The learned potential PET-MAD began 18 scans and 40 guesses with the bonds half made, and refined the lowest, which it also tried at 24 other places. Another learned potential climbed from 32 copies of the lowest tops. DFT tried 2 of the lowest paths, and a lower one may exist. Moves between sites and conformers are taken to be faster than the step. One calculator jumped between all these structures, which is the likely cause of any warning on its trajectory's energy.", "known_errors": ["Against 15 barriers of small molecules on Ru, Rh, Ir and NiAl, derived from measurements (three are those of functionals that match molecular beams, one of them RPBE), the mean absolute error was 0.41 eV (46% of the mean size) in rev-vdW-DF2, 0.50 (55%) in r²SCAN+rVV10, 0.35 (39%) in optB88-vdW and 0.16 (18%) in RPBE. On average rev-vdW-DF2 put the 7 from the gas 0.56 eV (77%) too low, the 5 splittings on the surface 0.29 eV (31%) too low and the 3 recombinations 0.28 eV (22%) too high. In rev-vdW-DF2, 29 differences between them of over 0.2 eV (0.87 on average) were 58% off, and 86% had the right sign. So rev-vdW-DF2 missed our pass mark (0.2 eV and 25%, with differences under 50% off and 85% right in sign). RPBE met it. Trends between faces are barely tested. No measured case had a halogen, a precursor or a large ligand, or was on Mo or a silicide.", "A random 162 steps were searched again on PET-MAD alone, about three times as hard and from another seed. In rev-vdW-DF2 its top was over 0.1 eV lower (about 14% of a typical barrier) in 24, and that much higher in 11. Only 10 of the lower ones were converged saddles that lead to the products, and those were at most 0.5 eV lower.", "As a test of the program alone, VASP made r²SCAN+rVV10 single points on the same structures for 1099 steps of smaller fragments without spin. Its barriers differed from our DFT code's by a mean 0.004 eV (0.6% of their mean size), and by at most 0.03."], "outcome": "The top is a saddle that was converged on DFT's forces, with a negative curvature along its mode. DFT relaxations from its two sides gave the structures before and after it. Those could stop at 0.05 eV/Å, so either may be a shelf and no true minimum.", "top_above_the_reactants_eV": {"rev-vdW-DF2": 0.69, "r²SCAN+rVV10": 0.64, "optB88-vdW": 0.76, "RPBE": 0.75, "range": "0.12 eV, 17% of their mean size (0.12 eV without RPBE)"}, "reaction_energy_eV": {"rev-vdW-DF2": -0.32, "r²SCAN+rVV10": -0.42, "optB88-vdW": -0.28, "RPBE": -0.28, "range": "0.14 eV, 43% of their mean size (0.14 eV without RPBE)", "signs": "agree"}, "rates": {"about": "By transition-state theory, at kT/h over the highest in free energy of the top and the two sides, with no tunnelling, diffusion or count of equivalent paths. Where two fragments meet, a constant is per site, and is to be multiplied by both coverages. The adsorbate's atoms vibrate harmonically on a rigid slab, with imaginary modes and those under 50 cm⁻¹ raised to that, which understates the entropy of what is loosely bound.", "°C": [200, 300, 400], "forward": {"rev-vdW-DF2_zero_point_change_to_the_top_eV": -0.13, "rev-vdW-DF2_prefactor_over_the_top_at_300_°C_per_s": "9.0e+12", "log10_rate_constant_per_s": {"rev-vdW-DF2": [7.0, 8.1, 8.8], "r²SCAN+rVV10": [7.4, 8.4, 9.2], "optB88-vdW": [6.1, 7.4, 8.3], "RPBE": [6.2, 7.5, 8.3], "range": [1.3, 1.0, 0.9], "range_without_RPBE": [1.3, 1.0, 0.9]}}, "backward": {"rev-vdW-DF2_zero_point_change_to_the_top_eV": 0.0, "rev-vdW-DF2_prefactor_over_the_top_at_300_°C_per_s": "8.1e+12", "log10_rate_constant_per_s": {"rev-vdW-DF2": [2.2, 4.1, 5.4], "r²SCAN+rVV10": [1.6, 3.6, 5.0], "optB88-vdW": [1.7, 3.7, 5.1], "RPBE": [1.9, 3.9, 5.2], "range": [0.6, 0.5, 0.4], "range_without_RPBE": [0.6, 0.5, 0.4]}}}, "in_rev-vdW-DF2": {"apart": {"cyclo[CCCH2CHCHCCHCH]*": "C to 2 Rh (×2); C to 1 Rh (×4); C to 3 Rh", "cyclo[CCCHCHCCHCHCH]*": "C to 2 Rh (×3); C to 1 Rh (×5)", "H*": "H to 3 Rh"}, "along_the_path": {"before": {"eV_against_the_top_on_the_structures_mesh": -0.44, "parting_C3–H5_Å": 1.1, "bonded": "C to 2 Rh (×3); C to 1 Rh (×4)"}, "top": {"eV_against_the_top_on_the_structures_mesh": 0.0, "parting_C3–H5_Å": 1.48, "bonded": "C to 2 Rh (×3); C to 1 Rh (×5); H to 1 Rh"}, "after": {"eV_against_the_top_on_the_structures_mesh": -0.94, "parting_C3–H5_Å": 2.69, "bonded": "C to 2 Rh (×3); C to 1 Rh (×5); H to 3 Rh"}}, "at_the_top": {"bonds_to_the_slab_Å": {"C1–Rh(s)": [2.0, 2.15], "C2–Rh(s)": [2.03, 2.09], "C3–Rh(s)": [2.25], "H5–Rh(s)": [1.64], "C6–Rh(s)": [2.3], "C8–Rh(s)": [2.16], "C10–Rh(s)": [1.97, 2.11], "C11–Rh(s)": [2.21], "C13–Rh(s)": [2.24]}, "own_bonds_Å": {"C1–C2": 1.42, "C2–C3": 1.5, "C3–C6": 1.5, "C6–C8": 1.43, "C8–C10": 1.46, "C10–C11": 1.47, "C1–C13": 1.47, "C11–C13": 1.42}, "bader_charge_e": -0.47, "bader_charges_e": {"C1": -0.17, "C2": -0.2, "C3": -0.04, "C6": -0.07, "C8": -0.05, "C10": -0.18, "C11": -0.06, "C13": -0.05}, "work_function_eV": {"clean": 5.43, "with_it": 4.18}, "d_band_centre_of_the_bonded_atoms_when_clean_eV": -1.77, "largest_move_of_a_slab_atom_Å": 0.3, "wavenumbers_cm-1": "856i 156 199 211 274 309 349 395 410 431 451 469 515 567 574 675 712 750 759 778 793 847 878 895 933 1015 1053 1056 1123 1149 1218 1276 1309 1337 1356 1367 1865 2913 3009 3038 3056 3074", "structure_Å": "C1 0.00 0.00 1.59; C2 -1.40 -0.23 1.56; C3 -2.45 -1.11 2.16; H4 -2.90 -0.69 3.08; H5 -3.79 -0.77 1.62; C6 -2.29 -2.59 2.25; H7 -3.09 -3.09 2.80; C8 -1.06 -3.31 2.13; H9 -0.94 -4.23 2.72; C10 0.13 -2.69 1.55; C11 1.27 -2.02 2.19; H12 1.95 -2.57 2.84; C13 1.19 -0.60 2.21; H14 1.85 0.01 2.82; Rh(s) -0.54 -1.38 0.04; Rh(s) 0.70 1.10 0.08; Rh(s) -1.99 1.03 0.09; Rh(s) -3.37 -1.28 0.12; Rh(s) -2.01 -3.66 0.23; Rh(s) 0.78 -3.70 -0.01; Rh(s) 2.14 -1.28 0.29"}}, "run_times": ["a search for a fragment's poses with the learned potential PET-MAD (78 atoms): 600 s on 16 vCPUs (AMD EPYC).", "a search for a step's saddles with the learned potential PET-MAD (78 atoms): 607 s on 16 vCPUs (AMD EPYC).", "rev-vdW-DF2 search for a saddle and its ends in our DFT code, with the learned potential PET-MAD choosing the steps (78 atoms): 610 s on 16 vCPUs (AMD EPYC).", "rev-vdW-DF2 relaxation of a slab in our DFT code (64 atoms): 27 s on 16 vCPUs (AMD EPYC).", "rev-vdW-DF2 single point on a slab in our DFT code, with a search for lower electronic states, 3 runs (64 to 78 atoms): 21 to 349 s each on 16 vCPUs (AMD EPYC).", "r²SCAN+rVV10 single point on a slab in our DFT code, with a search for lower electronic states, 2 runs (64 to 78 atoms): 103 to 166 s each on 16 vCPUs (AMD EPYC).", "optB88-vdW single point on a slab in our DFT code, with a search for lower electronic states, 2 runs (64 to 78 atoms): 43 to 61 s each on 16 vCPUs (AMD EPYC).", "RPBE single point on a slab in our DFT code, with a search for lower electronic states, 2 runs (64 to 78 atoms): 26 to 49 s each on 16 vCPUs (AMD EPYC).", "searches for saddles and their ends with a learned potential, and not DFT (78 atoms): 16 s on one shared H100.", "rev-vdW-DF2 force constants of an adsorbate by finite differences in our DFT code, 3 runs (78 atoms): 375 to 502 s each on 16 vCPUs (AMD EPYC, Intel Xeon)."]}